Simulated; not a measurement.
{"formula": "CaTi2F10", "space_group": "C2", "property": "refractive index and optical absorption", "method": {"name": "r²SCAN by independent particles, moved to HSE06's gap, without excitons, local fields, phonons or spin–orbit coupling", "program": "dft", "known_error": "In our tests on 54 crystals with direct gaps over 1.2 eV, it missed the refractive index measured below the gap by 3% on average, while Abbe numbers were about a quarter too high, and absorption near the edge was often only half the measured."}, "notes": ["The onsets share the error of HSE06's gap. We have no test on such crystals, and in our tests on other compounds of early transition metals HSE06 was usually wider than the measured gap, mostly an edge of absorption, by 0.4 to 1.0 eV.", "The remaining notes are on the crystal's structure and ground state.", "The gap of a halide in r²SCAN is typically 25 to 35% too narrow, by our tests."], "values": {"refractive_index_at_long_wavelengths": 1.5, "electronic_permittivity": 2.24, "refractive_index_at_589_nm": 1.51, "refractive_index_at_589_nm_by_polarisation": {"along c": 1.44, "along b": 1.53, "perpendicular to the bc plane": 1.56}, "birefringence_at_long_wavelengths": 0.112, "birefringence_at_589_nm": 0.12, "abbe_number": 46, "onset_of_direct_absorption_at_1_per_μm_eV": 6.99, "onset_above_band_gap_eV": 0.45, "onset_of_direct_absorption_at_10_per_μm_eV": 7.12, "direct_absorption_at_589_nm_per_μm": 0, "efficiency_of_an_ideal_solar_cell_0.5_μm_thick_by_direct_absorption_percent": 0.0}, "structure": {"cell": {"a": 9.067, "b": 6.547, "c": 7.738, "beta": 117.09}, "sites": [["Ca", "2a", 0, 0, 0], ["Ti", "4c", 0.0096, 0.4609, 0.258], ["F", "2a", 0, 0.3993, 0], ["F", "2b", 0, 0.5029, 0.5], ["F", "4c", 0.0189, 0.7309, 0.1954], ["F", "4c", 0.0181, 0.181, 0.7515], ["F", "4c", 0.2275, 0.44, 0.3844], ["F", "4c", 0.2238, 0.4902, 0.862]], "relaxed_in": "r²SCAN", "starting_structure": "a calculated one from the Materials Project"}, "ground_state": {"method": "r²SCAN", "program": "dft", "energy_above_hull_meV_per_atom": 38, "magnetic_order": "none"}, "notes_on_the_results": {"notes": ["Every transition is moved up by 1.65 eV, which makes the least direct gap 6.57 eV, as in HSE06. The band gap in HSE06 is 6.54 eV, and without phonons nothing is absorbed between the two.", "The transition across r²SCAN's least direct gap, at Γ, is forbidden or nearly so: its Kane energy 2|p|²/m is under 0.01 eV. The first transition at that point whose mean Kane energy is 1 eV or more lies 0.64 eV higher.", "Direct absorption that is under 1 per μm, but can still matter in a thick piece, begins at the least direct gap of 6.57 eV.", "Some polarisation reaches 1 per μm at 6.68 eV, and at 7.03 eV all of them do, a spread of 0.34 eV. The first polarisation lies nearly perpendicular to the bc plane and the last at 14° from c, 67° apart. In between, the strongest absorption falls back to 1.1 per μm, at 6.96 eV.", "Up to 14 eV, the mean ε₂, smoothed, has peaks of 5.0 at 7.8 eV, 3.2 at 11.3 eV and 1.0 at 12.8 eV.", "The remaining notes are on the crystal's structure and ground state.", "The crystal lies 38 meV per atom above another structure of this formula, one from our own calculations in space group Pban."]}, "run_times": {"this_property": ["HSE06 single point with band energies (13 atoms, 36 k-points, bands at 4 k-points): 29 s on 16 vCPUs (AMD EPYC).", "r²SCAN single point with independent-particle optics, 2 runs (13 atoms, 84 k-points): 30 s (1 k-point for the optics, 42 empty bands) and 7.0 min (58 empty bands) on 4 vCPUs (AMD EPYC).", "Together these used 38 vCPU-minutes."]}}